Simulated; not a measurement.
{"formula": "Co2SbTe3", "space_group": "Pm", "property": "orbital make-up of the electronic states", "method": {"name": "r²SCAN, with Löwdin's projections of the states", "program": "our DFT code", "known_error": "In our tests on 61 crystals, our DFT code and VASP agreed within 0.05 eV on a centre and 1 point on a share nine times in ten, but another choice of orbitals often changes a share by 10 to 60% of itself, and typically moves a centre by 0.1 eV, or by 0.3 for an early metal's d and 0.7 for a metal's p."}, "notes": ["Our DFT code projects the states on free atoms' orbitals, made orthogonal by Löwdin's method, and our own script averages over energy, so counts and shares are approximate.", "A shell's centre is the mean energy of the middle 80% of its filled states, over all its element's atoms, and its marks are the means around their 10% and 90% points. Its count includes its share of the bonds, so a formally empty shell has one too.", "Energies are from the Fermi level, and states are counted down to −12 eV, or −17 for Sb 5s, Sb 5p, Te 5s and Te 5p. A shell may have gaps between its marks, so its centre is a mean and needn't be a level. Weight in a distant band can pull a mark far out, and the centre too.", "Densities of states are of both spins, and are converged to about 5%, except beside narrow peaks and in dips. Those at the Fermi level are averaged over about 0.1 eV, so beside a steep edge they take in its tail.", "The rest of the states lies in shells that aren't named, such as most elements' outer s, or in no orbital, as between the atoms. Most metals' empty p shells aren't projected on, so their neighbours' counts and shares take in part of that weight.", "These states are calculated without spin–orbit coupling, which would split Sb 5p and Te 5p.", "The remaining notes are on the crystal's structure and ground state.", "r²SCAN can give a metal moments that are too large, or that the real one lacks, and can choose the wrong order."], "structure": {"cell": {"a": 5.285, "b": 3.911, "c": 6.265, "beta": 90.42}, "sites": [["Co", "1a", 0, 0, 0], ["Co", "1b", 0.499, 0.5, 0.5009], ["Sb", "1a", 0.7722, 0, 0.3634], ["Te", "1a", 0.2174, 0, 0.632], ["Te", "1b", 0.2775, 0.5, 0.1408], ["Te", "1b", 0.7214, 0.5, 0.8605]], "relaxed_in": "r²SCAN", "starting_structure": "a calculated one from the Open Quantum Materials Database"}, "values": {"filled_shells": {"Co 3d": {"electrons_per_atom": 8.0, "centre_eV": -1.99, "lower_mark_eV": -3.8, "upper_mark_eV": -1.0}, "Sb 5s": {"electrons_per_atom": 1.8, "centre_eV": -9.44, "lower_mark_eV": -11.6, "upper_mark_eV": -4.9}, "Sb 5p": {"electrons_per_atom": 3.3, "centre_eV": -3.42, "lower_mark_eV": -7.4, "upper_mark_eV": -1.2}, "Te 5s": {"electrons_per_atom": 1.8, "centre_eV": -12.12, "lower_mark_eV": -13.6, "upper_mark_eV": -7.7}, "Te 5p": {"electrons_per_atom": 4.2, "centre_eV": -3.99, "lower_mark_eV": -6.8, "upper_mark_eV": -1.5}}, "states_at_the_fermi_level_per_eV_per_atom": 0.31, "mean_states_per_eV_per_atom_in_ranges_from_the_fermi_level": {"−1.5 to 0 eV": 0.77, "−0.3 to 0 eV": 0.31, "0 to 0.3 eV": 0.28, "0 to 1.5 eV": 0.57}, "shares_at_the_fermi_level_percent": {"Co 3d": 44, "Te 5p": 36, "Sb 5p": 9, "Te 5s": 4, "Sb 5s": 3, "the rest": 3}, "states_at_the_fermi_level_per_eV_per_atom_of_its_element": {"Co 3d": 0.42, "Sb 5s": 0.059, "Sb 5p": 0.17, "Te 5s": 0.028, "Te 5p": 0.23}}, "ground_state": {"method": "r²SCAN", "program": "our DFT code", "energy_above_hull_meV_per_atom": 8, "magnetic_order": "ferromagnetic"}, "notes_on_the_results": {"notes": ["Within 1.5 eV of the Fermi level the density of states, per eV and atom and averaged over about 0.1 eV, is highest (2.01) at −1.40 eV. It stays above half of that from −2.58 to −1.02 eV, which reaches beyond those 1.5 eV. Within 1.5 eV of the Fermi level it is lowest (0.26) at +0.25 eV."]}, "run_times": {"this_property": ["Our DFT code, r²SCAN single point with density of states (6 atoms, 378 k-points, 2,431-point k-mesh for the density of states, spin-polarised): 1.7 min on 16 vCPUs (AMD EPYC)."]}}